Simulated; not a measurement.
{"title": "the first reaction of Cl₂ near the Ge–Si dimer bond of (*Si)₂(*SiCl)GeCl, on Si₀.₅Ge₀.₅(100)-(2×1), with one Cl on each dimer atom, at site 2", "sort": "an etchant's first reaction at a bond", "process": "chemical etching, by neutral molecules or atoms in a vacuum, with no ions, light or solvent", "equation": "the surface + Cl₂(g) → Cl (held as an anion, with a Bader charge of -0.5, near the surface but with no covalent bond to it) + Cl (on the site's own Ge50 and its neighbour Si53), with the surface's Ge50–Si53 (the named bond) parted", "notation": "A star marks an atom that is bound to the rest of the solid, a dot a dangling bond, and (g) one molecule or atom in the gas.", "surface": "Si₀.₅Ge₀.₅(100)-(2×1), with one Cl on each dimer atom.", "molecules": ["Cl₂, chlorine"], "method": {"slab": "The slab was cut from the bulk crystal, with 7 atomic layers and an H-capped back. The lowest 2 layers and their H are held. For this record DFT relaxed all but the 32 held atoms of the slab's 80 (Ge₂₈Si₂₈H₁₆Cl₈), in a periodic cell of 11.07 by 11.07 Å at 90° (1.22 nm²) that is 27.5 Å high.", "dft": "Plane-wave PAW DFT, with a cutoff of 510 eV (around which the plane waves fade out), a 2×2 mesh of k-points shifted from Γ by 0.5 and 0.5 of a step, Gaussian smearing of 0.01 eV and a dipole correction. Each gas is one molecule in a box, at the same cutoff. Structures were converged on r²SCAN+rVV10's own forces, to 0.03 eV/Å unless a doubt says otherwise, by our optimiser, in which a learned potential only chooses the next point. Each energy is then a single point with a search for lower electronic states, magnetic ones included. The values in HSE06-D3(BJ), rev-vdW-DF2 and RPBE are such single points on r²SCAN+rVV10's structures, and not those methods' own minima or saddles. RPBE has no dispersion term, so can put a state that dispersion binds, as it does a large adsorbed molecule, far too high.", "search": "Paths were searched with the potential PET-MAD (PET-MAD-S 1.6, learned from r²SCAN without spin), with D3(BJ) added. From 3 choices of reacting atoms it relaxed 119 poses with the bonds half made, tried to climb from 19 of them to saddles, and drove the bonds from 10 other starts, and found 13 paths, repeats included. The choices were of these sorts: end on; side on. 3 of the lowest paths were then tried in DFT. The record gives one that runs downhill from the gas if there is one, and otherwise the lowest, preferring those without side reactions. Each saddle has a negative curvature in DFT, and was followed down on both sides. A lower path, or another reaction altogether, may exist. Any barrier between the gas and the path's start wasn't searched for in DFT. Beside those counts, a second search from 38 new starts, with another learned potential, offered DFT no further path. Paths that begin after some other reaction were refused.", "clusters": "A value “on a cluster” is the slab's in HSE06-D3(BJ), plus the named method's less HSE06-D3(BJ)'s on H12Cl4Ge5Si4, which is cut from each structure around the reacting atoms, with H on its 12 cut bonds. A gas is its own cluster. Those runs are the DFT code's, all-electron and scalar-relativistic, with the functionals in x2c-TZVPPall with added diffuse functions, and with no counterpoise correction. Whatever the cluster leaves out, such as most of a molecule's binding by dispersion, stays the hybrid's. As a test of the cut, the change from r²SCAN+rVV10 to HSE06-D3(BJ) in the barrier differs by 0.02 eV between cluster and slab, or 3% of that value.", "zero_point_terms": "They are harmonic, from the vibrations of 7 atoms at and around the reacting bonds, with all the others held.", "warnings": "The optimiser's points go through the program's interface for dynamics, which can warn of a trajectory's energy whenever the search jumps to an unrelated structure. A real change of electronic state at a given structure shows against its single point, and is then listed as a doubt."}, "known_errors": ["Where 17 saddles from the same search were set against experiments, mostly for small molecules on silicon and metals, r²SCAN+rVV10's energy from the gas was off by 0.38 eV on average (70% of their mean size), and too low in 16. Against seven measured activation energies of eliminations from silanes, halodisilanes and germanes in the gas, r²SCAN+rVV10 with zero-point terms was off by 0.18 eV on average (8%), and missed our mark on the changes between like reactions (0.28 eV off, or about 100% of their mean size). On those molecules ωB97M-V (7%) and CCSD(T) (5%) met our marks. The highest step of one atom's removal didn't predict the measured activation energies of eight whole etches of Si and SiO₂, and missed our mark. Three of those, all by halogens or their atoms, had a stage for which no path to a stable product was found, and the other five were off by 0.8 eV on average (about 80%).", "In a random 44 steps with a whole barrier, a harder search from another seed moved that by a mean 0.04 eV (3%), and lowered no highest saddle by over 0.05 eV, but in two it found only a barrier 0.3 or 0.5 eV (5 or 48%) higher. Of eight with a partial or stray path, it lowered one by 1.05 eV (75% of those barriers' mean). Of 11 with no barrier, it gave a saddle in one. ", "Energies are electronic ones, extrapolated to no smearing, with no zero-point, thermal or entropy terms and no spin–orbit coupling. They hold for this slab and coverage, and the slab's size wasn't varied for this case.", "Only this bond was searched, so the etchant may react more easily at another. "], "doubts": ["The alloy is one random arrangement, with each layer half Ge and every dimer Si–Ge, whereas Ge gathers at a real face.", "Some of these results are doubtful; see the notes after them."], "reacting_bonds": {"mechanism_searched": "A search for the cleavage of just this bond found no path from the whole etchant and surface. So this one asked only for one Cl–Cl bond's parting beside it, and the equation tells what followed. A further try then did find a path for that cleavage, which has a record of its own.", "how_the_search_began": "end on", "bonds_to_break": ["Cl81–Cl82"], "pairs_that_the_search_drew_together": ["Si53–Cl81"]}, "outcome": "One saddle was found on the path.", "values": [{"quantity": "barrier", "definition": "The energy of the saddle less that of the path's start.", "eV": {"r²SCAN+rVV10": 0.54, "HSE06-D3(BJ)": 0.69, "rev-vdW-DF2": 0.45, "RPBE": 1.01, "ωB97M-V on a cluster": 0.9}, "agreement": "The slab's 3 methods with dispersion span 0.24 eV, or 44% of r²SCAN+rVV10's value.", "zero_point_term_to_add_eV": {"r²SCAN+rVV10": -0.01}}, {"quantity": "saddle's energy from the gas", "definition": "The energy of the saddle less that of the reactants apart. It's negative where the saddle lies below the gas's level.", "eV": {"r²SCAN+rVV10": 0.33, "HSE06-D3(BJ)": 0.48, "rev-vdW-DF2": 0.26, "RPBE": 1.13, "ωB97M-V on a cluster": 0.73}, "agreement": "The slab's 3 methods with dispersion agree on the sign, and span 0.22 eV, or 67% of r²SCAN+rVV10's value. RPBE, without dispersion, has the same sign as r²SCAN+rVV10.", "zero_point_term_to_add_eV": {"r²SCAN+rVV10": 0.0}}, {"quantity": "reverse barrier", "definition": "The energy of the saddle less that of the path's end.", "eV": {"r²SCAN+rVV10": 0.62, "HSE06-D3(BJ)": 0.5, "rev-vdW-DF2": 0.51, "RPBE": 0.4, "ωB97M-V on a cluster": 0.5}, "agreement": "The slab's 3 methods with dispersion span 0.12 eV, or 19% of r²SCAN+rVV10's value.", "zero_point_term_to_add_eV": {"r²SCAN+rVV10": -0.02}}, {"quantity": "largest rise", "definition": "Each method's own largest rise from one state to a later one, between the reactants and the products, among the states that it calculated. In r²SCAN+rVV10 it's from the path's start to the saddle.", "eV": {"r²SCAN+rVV10": 0.54, "HSE06-D3(BJ)": 0.69, "rev-vdW-DF2": 0.45, "RPBE": 1.13, "ωB97M-V on a cluster": 0.9}, "agreement": "The slab's 3 methods with dispersion span 0.24 eV, or 44% of r²SCAN+rVV10's value.", "zero_point_term_to_add_eV": {"r²SCAN+rVV10": -0.01}}, {"quantity": "adsorption energy", "definition": "The energy of the path's start less that of the reactants apart. It's negative where the gas binds, before it reacts. Only places near the reacting sites were searched.", "eV": {"r²SCAN+rVV10": -0.2, "HSE06-D3(BJ)": -0.21, "rev-vdW-DF2": -0.19, "RPBE": 0.12, "ωB97M-V on a cluster": -0.18}, "agreement": "The slab's 3 methods with dispersion agree on the sign, and span 0.02 eV, or 10% of r²SCAN+rVV10's value. RPBE, without dispersion, has the opposite sign to r²SCAN+rVV10.", "zero_point_term_to_add_eV": {"r²SCAN+rVV10": 0.01}}, {"quantity": "reaction energy", "definition": "The energy of the path's end less that of the reactants apart. It's negative where the step releases energy. The product is the minimum in which this path ends, and may not be the lowest.", "eV": {"r²SCAN+rVV10": -0.28, "HSE06-D3(BJ)": -0.03, "rev-vdW-DF2": -0.25, "RPBE": 0.72, "ωB97M-V on a cluster": 0.23}, "agreement": "The slab's 3 methods with dispersion agree on the sign, and span 0.25 eV, or 89% of r²SCAN+rVV10's value. RPBE, without dispersion, has the opposite sign to r²SCAN+rVV10. ωB97M-V on a cluster has the opposite sign to r²SCAN+rVV10.", "zero_point_term_to_add_eV": {"r²SCAN+rVV10": 0.03}}], "rate_constants": {"about": "log₁₀ of rates in s⁻¹ over one saddle at one site, by harmonic transition-state theory. Each takes its method's energies, and r²SCAN+rVV10's quantum vibrations of the atoms that the zero-point terms cover, with those under 50 cm⁻¹ raised to that. The spread is that of the methods with dispersion. It isn't the whole error, since tunnelling, other paths, anharmonic motion and the other atoms' entropy are left out. None is given where a barrier is too low for the theory, or from a molecule that the method binds by under 3kT. They haven't been checked against measurements, and aren't rates of growth or etching.", "tables": [{"of": "From the gas over the saddle. It's for a free site and an ideal gas at 1 Torr, and holds while adsorbed molecules mostly desorb again. None is given where they would mostly fill the site.", "rates": [{"celsius": 25, "log10_per_second": {"r²SCAN+rVV10": -3.9, "HSE06-D3(BJ)": -6.3, "rev-vdW-DF2": -2.7, "RPBE": -17.3, "ωB97M-V on a cluster": -10.5}, "spread_in_decades": 7.8}, {"celsius": 250, "log10_per_second": {"r²SCAN+rVV10": -1.2, "HSE06-D3(BJ)": -2.6, "rev-vdW-DF2": -0.5, "RPBE": -8.8, "ωB97M-V on a cluster": -4.9}, "spread_in_decades": 4.4}, {"celsius": 600, "log10_per_second": {"r²SCAN+rVV10": 0.4, "HSE06-D3(BJ)": -0.4, "rev-vdW-DF2": 0.8, "RPBE": -4.2, "ωB97M-V on a cluster": -1.8}, "spread_in_decades": 2.6}]}, {"of": "From the path's start over the saddle. The molecule can desorb instead, so this doesn't rank gases by how readily they react.", "rates": [{"celsius": 25, "log10_per_second": {"r²SCAN+rVV10": 2.8, "HSE06-D3(BJ)": 0.3, "rev-vdW-DF2": 4.3, "RPBE": null, "ωB97M-V on a cluster": -3.4}, "spread_in_decades": 7.7}, {"celsius": 250, "log10_per_second": {"r²SCAN+rVV10": 6.7, "HSE06-D3(BJ)": 5.2, "rev-vdW-DF2": 7.5, "RPBE": null, "ωB97M-V on a cluster": 3.1}, "spread_in_decades": 4.4}]}, {"of": "Backwards from the path's end over the saddle.", "rates": [{"celsius": 25, "log10_per_second": {"r²SCAN+rVV10": 2.6, "HSE06-D3(BJ)": 4.5, "rev-vdW-DF2": 4.4, "RPBE": 6.2, "ωB97M-V on a cluster": 4.6}, "spread_in_decades": 2.0}, {"celsius": 250, "log10_per_second": {"r²SCAN+rVV10": 7.0, "HSE06-D3(BJ)": 8.1, "rev-vdW-DF2": 8.0, "RPBE": 9.1, "ωB97M-V on a cluster": 8.2}, "spread_in_decades": 1.2}, {"celsius": 600, "log10_per_second": {"r²SCAN+rVV10": 9.4, "HSE06-D3(BJ)": 10.0, "rev-vdW-DF2": 10.0, "RPBE": 10.6, "ωB97M-V on a cluster": 10.1}, "spread_in_decades": 0.7}]}]}, "states": {"about": "All of these are r²SCAN+rVV10's, unless a key names another method. An atom's number is its place in the cell, and a bonded neighbour is any atom within about 1.3 times the sum of the covalent radii, which at a saddle can be a mere contact. Energies count from the surface before the step, with any arriving gas far away. An imaginary wavenumber is from DFT's curvature along a direction that the optimiser's model gave, so its size is a lower limit. Bader's charges are left out where their basins were doubtful, and on a slab with covalent bonds between like atoms, where their signs can mislead. Löwdin's are on another scale, and are too positive by the electrons that their orbitals miss, as their mean shows. A slab's gap and edges are those of the whole thin slab at its k-points, surface states and underside included, so they aren't the material's own. Those points omit Γ, so they can overstate even the slab's gap, and serve only to compare states. Where a molecule has no bound empty level, its LUMO is a state of its box. The dipole is the whole cell's, and is positive where its positive end is on top.", "in_order": [{"state": "the surface before the step", "is": "a minimum", "bonded_neighbours_Å": {"Si53": "Cl77 2.04, Ge46 2.38, Ge45 2.39, Ge50 2.46"}, "loewdin_charges_e": {"Si53": 0.45, "mean of all atoms": 0.04}, "gap_eV": {"r²SCAN+rVV10": 1.48, "HSE06-D3(BJ)": 1.89}, "band_edges_from_the_vacuum_eV": {"r²SCAN+rVV10": {"highest_filled": -6.31, "lowest_empty": -4.83}, "HSE06-D3(BJ)": {"highest_filled": -6.61, "lowest_empty": -4.71}}, "dipole_e_Å": -0.9}, {"state": "the arriving gas", "is": "a molecule of Cl₂", "lengths_Å": {"Cl81–Cl82": 1.99}, "bonded_neighbours_Å": {"Cl81": "Cl82 1.99", "Cl82": "Cl81 1.99"}, "loewdin_charges_e": {"Cl81": 0.05, "Cl82": 0.05, "mean of all atoms": 0.05}, "homo_lumo_gap_eV": {"r²SCAN+rVV10": 3.47, "HSE06-D3(BJ)": 4.75}}, {"state": "the path's start", "is": "a minimum", "energy_eV": -0.2, "lengths_Å": {"Cl81–Cl82": 2.0, "Si53–Cl81": 4.69}, "bonded_neighbours_Å": {"Si53": "Cl77 2.04, Ge46 2.38, Ge45 2.39, Ge50 2.46", "Cl81": "Cl82 2.00", "Cl82": "Cl81 2.00"}, "loewdin_charges_e": {"Si53": 0.45, "Cl81": 0.04, "Cl82": 0.02, "mean of all atoms": 0.04}, "gap_eV": {"r²SCAN+rVV10": 1.47, "HSE06-D3(BJ)": 1.89}, "dipole_e_Å": -0.97}, {"state": "the saddle", "is": "a saddle", "energy_eV": 0.33, "lengths_Å": {"Cl81–Cl82": 2.11, "Si53–Cl81": 2.72}, "imaginary_wavenumber_per_cm": 78, "bonded_neighbours_Å": {"Si53": "Cl77 2.06, Cl81 2.72, Ge46 2.39, Ge45 2.41", "Cl81": "Cl82 2.11, Si53 2.72, Ge50 2.78", "Cl82": "Cl81 2.11"}, "loewdin_charges_e": {"Si53": 0.46, "Cl81": 0.05, "Cl82": -0.06, "mean of all atoms": 0.04}, "gap_eV": {"r²SCAN+rVV10": 1.19, "HSE06-D3(BJ)": 1.68}, "dipole_e_Å": -0.96, "other_bonds_since_the_reactants": "Ge50–Cl81 formed"}, {"state": "the path's end", "is": "a minimum", "energy_eV": -0.28, "lengths_Å": {"Cl81–Cl82": 2.54, "Si53–Cl81": 2.17}, "bonded_neighbours_Å": {"Si53": "Cl77 2.02, Cl81 2.17, Ge46 2.36, Ge45 2.37", "Cl81": "Si53 2.17, Ge50 2.45", "Cl82": "none"}, "loewdin_charges_e": {"Si53": 0.65, "Cl81": 0.13, "Cl82": -0.48, "mean of all atoms": 0.04}, "gap_eV": {"r²SCAN+rVV10": 1.2, "HSE06-D3(BJ)": 1.55}, "dipole_e_Å": -1.54, "other_bonds_since_the_reactants": "Ge50–Cl81 formed, and Ge50–Si53 parted"}]}, "structures": {"about": "Positions in Å of the reacting groups and the atoms that hold them, with the vacuum along +z. The minima and saddles are r²SCAN+rVV10's. The slab is periodic in its plane, so two bonded atoms may be printed a cell apart.", "the path's start": "Ge45 9.65 4.23 13.86; Ge46 12.36 6.97 13.92; Ge50 8.82 7.77 15.09; Si53 10.56 6.02 15.15; Cl77 11.02 5.49 17.06; Cl81 10.53 8.44 19.16; Cl82 12.06 8.72 20.43", "the saddle": "Ge45 9.62 4.27 13.82; Ge46 12.37 6.98 13.95; Ge50 8.72 7.84 15.11; Si53 10.64 5.94 15.23; Cl77 11.38 4.71 16.70; Cl81 10.53 7.77 17.23; Cl82 11.16 8.38 19.15", "the path's end": "Ge45 9.61 4.21 13.82; Ge46 12.38 7.01 13.88; Ge50 8.55 8.04 15.04; Si53 10.95 5.63 15.16; Cl77 12.13 4.41 16.26; Cl81 9.84 6.74 16.66; Cl82 10.79 5.87 18.86"}, "notes_on_the_results": {"doubts": ["By the path's end, Ge50–Si53 parted too. The search didn't ask for that, and the energies include it."]}, "run_times": ["search for the step's paths with the learned potential PET-MAD and D3(BJ), 2 runs (82 atoms): 1,085 to 2,822 s each on 16 vCPUs (AMD EPYC, Intel Xeon).", "starts for a second search with the learned potential PET-MAD and D3(BJ), 2 runs (82 atoms): 202 to 389 s each on 8 vCPUs (AMD EPYC).", "searches for saddles and their ends with a learned potential, and not DFT, 2 runs (82 atoms): 94 to 155 s each on one shared H100.", "r²SCAN+rVV10 relaxation, with the learned potential PET-MAD choosing the steps, 11 runs (80 to 82 atoms): 40 to 177 s each on 16 vCPUs (AMD EPYC, Intel Xeon, Intel Xeon 6975P-C).", "r²SCAN+rVV10 single point, with a search for lower electronic states, 17 runs (80 to 82 atoms): 92 to 360 s each on 16 vCPUs (AMD EPYC, Intel Xeon, Intel Xeon 6975P-C).", "r²SCAN+rVV10 relaxation of a molecule in the DFT code, with the learned potential PET-MAD choosing the steps (2 atoms): 10 s on 8 vCPUs (AMD EPYC).", "r²SCAN+rVV10 single point of a molecule in the DFT code, with a search for lower electronic states (2 atoms): 13 s on 8 vCPUs (AMD EPYC).", "r²SCAN+rVV10 search for saddles and their ends in the DFT code, with the learned potential PET-MAD choosing the steps, 2 runs (82 atoms): 678 to 1,656 s each on 16 vCPUs (AMD EPYC, Intel Xeon 6975P-C).", "search for the lowest product with the learned potential PET-MAD and D3(BJ) (82 atoms): 298 s on 16 vCPUs (AMD EPYC).", "rev-vdW-DF2 single point of a molecule in the DFT code, with a search for lower electronic states (2 atoms): 9 s on 8 vCPUs (AMD EPYC).", "RPBE single point of a molecule in the DFT code, with a search for lower electronic states (2 atoms): 5 s on 8 vCPUs (AMD EPYC).", "HSE06-D3(BJ) single point of a molecule in the DFT code, with a search for lower electronic states (2 atoms): 9 s on 8 vCPUs (AMD EPYC).", "ωB97M-V single point of a molecule in the DFT code, with a search for lower electronic states (2 atoms): 19 s on 8 vCPUs (AMD EPYC).", "rev-vdW-DF2 single point, with a search for lower electronic states, 3 runs (80 to 82 atoms): 73 to 285 s each on 16 vCPUs (AMD EPYC, Intel Xeon).", "RPBE single point, with a search for lower electronic states, 3 runs (80 to 82 atoms): 45 to 107 s each on 16 vCPUs (AMD EPYC, Intel Xeon).", "HSE06-D3(BJ) single point, with a search for lower electronic states (80 atoms): 18 s on one H200.", "ωB97M-V single point, with a search for lower electronic states (80 atoms): 41 s on one H200.", "HSE06-D3(BJ) single point, with a search for lower electronic states, 2 runs (82 atoms): 852 to 900 s each on 16 vCPUs (Intel Xeon).", "ωB97M-V single point, with a search for lower electronic states, 2 runs (82 atoms): 1,901 to 2,255 s each on 16 vCPUs (AMD EPYC, Intel Xeon).", "r²SCAN+rVV10 force constants by finite differences in the DFT code, 10 runs (80 to 82 atoms): 489 to 1,221 s each on 16 vCPUs (AMD EPYC, AMD EPYC 9755, Intel Xeon).", "r²SCAN+rVV10 force constants by finite differences in the DFT code (2 atoms): 23 s on 8 vCPUs (AMD EPYC).", "rev-vdW-DF2 single points on 3 structures in the DFT code, with a search for lower electronic states, 2 runs (82 atoms): 363 to 753 s each on 16 vCPUs (AMD EPYC, Intel Xeon).", "RPBE single points on 3 structures in the DFT code, with a search for lower electronic states, 2 runs (82 atoms): 372 to 387 s each on 16 vCPUs (Intel Xeon).", "HSE06-D3(BJ) single points on 3 structures in the DFT code, with a search for lower electronic states, 2 runs (82 atoms): 59 to 93 s each on one H100.", "single points of a molecule or a capped cluster in HSE06-D3(BJ), ωB97M-V, r²SCAN+rVV10, in a triple-zeta basis, in the DFT code, 2 runs (2 to 23 atoms): 3 to 91 s each on 8 vCPUs (AMD EPYC, Intel Xeon).", "single points of a molecule or a capped cluster in HSE06-D3(BJ), ωB97M-V, r²SCAN+rVV10, in a triple-zeta basis, in the DFT code, 8 runs (25 to 29 atoms): 24 to 191 s each on 16 vCPUs (AMD EPYC, AMD EPYC 9755, Intel Xeon).", "search for open lines to the bond with the learned potential PET-MAD and D3(BJ) (82 atoms): 398 s on 16 vCPUs (AMD EPYC).", "r²SCAN+rVV10 search for a direct attack in the DFT code, with the learned potential PET-MAD choosing the steps (82 atoms): 715 s on 16 vCPUs (AMD EPYC).", "first guesses at the step's saddles with the learned potential PET-MAD and D3(BJ) (82 atoms): 234 s on 16 vCPUs (Intel Xeon).", "relaxations with a learned potential, and not DFT (82 atoms): 31 s on one shared H100.", "checks of the proposed structures with the learned potential PET-MAD and D3(BJ) (82 atoms): 17 s on 8 vCPUs (AMD EPYC).", "search for an intact product with the learned potential PET-MAD and D3(BJ) (82 atoms): 336 s on 16 vCPUs (AMD EPYC)."]}